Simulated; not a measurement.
{"material": "amorphous SiO₂/largely crystalline HfO₂ with an oxide layer of 75% La and 25% Tl", "family": "dipole layers between amorphous silica and largely crystalline hafnia", "design": {"dopant": "Tl", "codopant": "La", "share": 75}, "added_cations_1e14_per_cm2": {"La": 5.44, "Tl": 1.81}, "method": "Learned potentials made this structure. NEP89 quenched the two films, and PET-MAD relaxed them, and then, with every mass set to 25 u, melted the middle of the stack at 5000 K, held it at 3200 K for 4.5 ps, cooled it to 1400 K in 9 ps and then to 100 K, and relaxed it. r²SCAN at 500 eV (PAW, Γ point, dipole correction) then relaxed it for up to 12 steps, towards 0.12 eV/Å. Atoms tagged 0 stayed where the potentials put them, and those tagged 2 moved as one body. The undoped stacks' and crystalline oxides' values were calculated beforehand in the DFT code, with the same PAW files. A threshold shift is the vacuum step of a blank, which is the same stack with a layer of HfO₂, less this stack's.", "check_against_measurements": "This method missed its check: for six elements, differences between mean shifts were 0.32 V off, where 0.25 was allowed and predicting no change gives 0.44. That supports a large change's direction, and not its size. The other quantities are unchecked. No measured shift was compared for Tl.", "limits": "There is no silicon channel, gate metal or fixed charge, and the layer was put at the interface by hand. The potentials have no explicit long-range electrostatics. PET-MAD's energies favour large dipoles more than r²SCAN's do, so it probably exaggerates differences between layers. The slab's free faces can set its gap. The melt's height is fixed by an assumed volume for each oxide, which the added thickness mostly repeats.", "note": "This is one small glass. Its step scatters from glass to glass by 0.6 to 1.2 V, depending on the layer, so only the mean of many is a prediction. A state's shares are as the DFT code divides it among the atoms, and another division would give other shares.", "zero_of_the_shifts": "The blank only adds HfO₂ to HfO₂, which should shift nothing, yet its vacuum step lies 0.26 ± 0.05 V from that of the stack with no layer, for an unknown cause. So the zero of these shifts is unsure by about that much, and those from the blank were mostly more negative than the measured ones.", "threshold_shift_of_all_cells_V": {"mean": -0.825, "standard_error": 0.069, "cells": 127, "mean_from_the_stack_with_no_layer": -0.556}, "r2SCAN": {"vacuum_step_hafnia_less_silica_eV": -0.432, "slab_gap_eV": 4.063, "highest_filled_state_shares": {"O": 0.92, "Si": 0.01, "Hf": 0.01, "La": 0.04, "Tl": 0.01}, "lowest_empty_state_shares": {"O": 0.39, "Si": 0.02, "Hf": 0.02, "La": 0.14, "Tl": 0.43}, "threshold_shift_V": -1.264, "largest_force_left_eV_per_angstrom": 0.093, "dopants": {"La": {"effective_coordination_number": 5.09, "oxygen_bond_angstrom": 2.403, "share_of_its_oxygens_on_Si": 0.21, "share_of_its_oxygens_on_Hf": 0.79}, "Tl": {"effective_coordination_number": 2.49, "oxygen_bond_angstrom": 2.483, "share_of_its_oxygens_on_Si": 0.4, "share_of_its_oxygens_on_Hf": 0.8}}, "Si_O_Si_bridges": 45, "oxygens_on_one_Si": 6, "O_O_bonds": 0}, "structure_from_the_learned_potentials": {"cell_angstrom": [10.5, 10.5, 30.0], "elements": "O O O O O Si Si O O O O O O O Si O O Si O O O Si Si Si Si O O Si O O O Si O Si O O O O O O O Si O O O Si O Si O O Si Si O O Si O Si O O Si Si O O O Si O Si O O Si O Si O O O O Hf Hf O Hf Hf O O O O O O O O Hf O O Hf Hf O Hf O Hf Hf O O O Hf O Hf Hf O Hf O Hf O O O O Hf O Hf Hf O Hf O Hf O Hf O O O O O O O O O O O O O O O Hf Hf Hf O O O O O La O Tl La La O O La La La Tl O O O O", "tags": "000100001100000111100001011101001111100100100110101111101101001110011110211212212211111222212122211111211222112122121222111211122212112221212112111111111111111111", "positions_angstrom": [[8.595, 2.858, 5.456], [7.49, 2.323, 7.767], [4.572, 2.184, 8.051], [4.831, 6.658, 12.035], [8.938, 7.068, 8.708], [7.246, 3.088, 6.358], [4.482, 1.883, 6.462], [7.182, 4.684, 6.64], [7.966, 3.11, 11.902], [3.992, 0.352, 10.003], [0.291, 10.341, 8.121], [3.583, 8.041, 6.005], [9.866, 8.601, 6.415], [5.073, 6.066, 6.569], [10.054, 2.414, 6.059], [10.182, 4.698, 11.868], [2.105, 6.094, 12.223], [4.7, 1.751, 9.624], [3.896, 2.796, 10.561], [5.875, 2.416, 5.778], [7.478, 7.368, 6.606], [3.532, 6.531, 6.609], [8.811, 2.454, 8.689], [5.472, 8.024, 11.339], [6.568, 6.095, 7.143], [8.966, 3.748, 9.613], [1.959, 9.07, 10.579], [3.977, 2.823, 12.186], [2.935, 6.519, 8.129], [3.507, 5.232, 10.157], [10.207, 0.818, 5.721], [3.209, 9.513, 6.592], [3.789, 4.38, 12.67], [0.555, 8.885, 11.412], [0.59, 9.566, 12.827], [2.935, 1.82, 12.822], [8.988, 1.15, 9.613], [2.65, 5.409, 5.795], [6.499, 6.269, 8.764], [6.237, 1.748, 10.25], [4.184, 0.282, 6.217], [2.167, 3.931, 6.336], [0.986, 5.63, 9.845], [8.343, 9.506, 8.234], [10.048, 2.59, 7.669], [7.673, 6.757, 9.77], [5.521, 2.585, 12.611], [9.527, 10.202, 9.131], [8.001, 5.667, 10.917], [0.786, 3.398, 5.633], [3.611, 5.658, 11.69], [7.807, 8.776, 15.875], [9.874, 9.452, 10.47], [4.412, 8.294, 10.165], [0.679, 5.918, 11.407], [2.064, 4.099, 7.97], [3.323, 9.403, 9.767], [3.46, 3.126, 15.3], [1.741, 9.798, 5.997], [8.779, 4.274, 11.112], [8.673, 8.107, 7.439], [3.147, 9.31, 8.195], [0.011, 7.345, 11.608], [7.134, 9.12, 14.395], [6.218, 10.129, 13.526], [3.262, 2.797, 5.931], [2.335, 5.307, 9.041], [6.958, 7.903, 10.68], [7.19, 0.654, 12.617], [6.771, 1.98, 11.789], [1.048, 1.011, 14.93], [0.245, 10.005, 6.531], [3.953, 2.731, 24.477], [4.198, 4.734, 18.301], [3.571, 0.888, 16.709], [1.511, 2.73, 24.537], [7.158, 2.497, 18.303], [2.661, 4.48, 24.112], [9.161, 7.979, 22.523], [1.262, 9.467, 19.077], [0.072, 6.229, 23.013], [9.202, 9.735, 24.473], [4.834, 6.268, 20.774], [2.04, 4.642, 20.07], [4.998, 8.348, 18.655], [5.317, 9.697, 20.868], [2.9, 9.473, 14.671], [9.201, 2.734, 24.475], [6.76, 2.732, 24.53], [2.66, 0.979, 24.111], [6.44, 0.982, 22.712], [4.681, 6.747, 16.027], [7.907, 4.481, 24.104], [3.749, 2.792, 17.265], [1.511, 9.728, 24.536], [0.074, 2.731, 23.007], [9.163, 0.988, 22.519], [9.223, 0.895, 20.346], [3.047, 1.021, 14.722], [10.102, 4.182, 18.786], [2.919, 10.04, 20.106], [8.257, 0.624, 18.5], [2.66, 7.978, 24.113], [5.073, 2.845, 20.919], [1.206, 2.963, 19.284], [5.322, 6.232, 23.003], [6.436, 4.482, 22.713], [7.907, 7.981, 24.105], [9.21, 9.616, 15.882], [4.322, 1.005, 20.378], [3.913, 0.982, 22.525], [5.735, 3.079, 17.039], [6.76, 6.232, 24.528], [3.953, 9.734, 24.482], [9.104, 8.034, 20.383], [3.912, 7.986, 22.526], [3.967, 8.12, 20.338], [7.91, 0.982, 24.102], [1.189, 0.981, 22.721], [0.076, 9.729, 23.006], [9.839, 6.163, 20.758], [8.898, 4.303, 20.345], [1.45, 6.53, 15.997], [5.323, 2.731, 23.004], [10.239, 8.121, 18.744], [7.935, 2.461, 20.305], [7.379, 4.518, 19.0], [1.187, 4.482, 22.726], [1.513, 6.229, 24.543], [3.956, 6.232, 24.479], [7.976, 9.805, 20.642], [6.761, 9.732, 24.531], [7.492, 7.69, 19.285], [10.494, 9.667, 20.866], [9.158, 4.487, 22.52], [3.909, 4.486, 22.523], [9.202, 6.231, 24.484], [3.148, 2.282, 19.32], [1.188, 7.976, 22.724], [6.714, 9.638, 19.048], [5.322, 9.732, 23.007], [3.996, 4.484, 20.246], [5.671, 0.965, 18.889], [6.438, 7.983, 22.714], [6.734, 9.378, 16.976], [7.92, 7.2, 16.162], [1.715, 3.405, 17.407], [3.186, 5.444, 15.112], [2.269, 7.63, 19.464], [0.202, 1.49, 12.665], [4.298, 9.099, 16.431], [6.325, 6.267, 17.718], [5.149, 0.38, 14.439], [10.384, 2.732, 20.919], [0.794, 8.708, 15.084], [0.935, 6.095, 18.239], [10.063, 1.18, 16.686], [7.004, 3.673, 15.029], [0.407, 0.995, 18.98], [5.464, 9.199, 12.409], [1.617, 9.454, 17.178], [8.381, 2.661, 16.741]]}, "structure_after_r2SCAN": {"cell_angstrom": [10.5, 10.5, 30.0], "elements": "O O O O O Si Si O O O O O O O Si O O Si O O O Si Si Si Si O O Si O O O Si O Si O O O O O O O Si O O O Si O Si O O Si Si O O Si O Si O O Si Si O O O Si O Si O O Si O Si O O O O Hf Hf O Hf Hf O O O O O O O O Hf O O Hf Hf O Hf O Hf Hf O O O Hf O Hf Hf O Hf O Hf O O O O Hf O Hf Hf O Hf O Hf O Hf O O O O O O O O O O O O O O O Hf Hf Hf O O O O O La O Tl La La O O La La La Tl O O O O", "tags": "000100001100000111100001011101001111100100100110101111101101001110011110211212212211111222212122211111211222112122121222111211122212112221212112111111111111111111", "positions_angstrom": [[8.595, 2.858, 5.456], [7.49, 2.323, 7.767], [4.572, 2.184, 8.051], [4.818, 6.696, 12.017], [8.938, 7.068, 8.708], [7.246, 3.088, 6.358], [4.482, 1.883, 6.462], [7.182, 4.684, 6.64], [8.059, 3.036, 11.833], [3.882, 0.418, 9.999], [0.291, 10.341, 8.121], [3.583, 8.041, 6.005], [9.866, 8.601, 6.415], [5.073, 6.066, 6.569], [10.054, 2.414, 6.059], [10.202, 4.695, 11.846], [2.116, 6.068, 12.203], [4.706, 1.754, 9.636], [3.976, 2.826, 10.601], [5.875, 2.416, 5.778], [7.478, 7.368, 6.606], [3.532, 6.531, 6.609], [8.811, 2.454, 8.689], [5.53, 8.058, 11.388], [6.568, 6.095, 7.143], [8.979, 3.773, 9.569], [1.989, 9.002, 10.564], [4.111, 2.846, 12.224], [2.935, 6.519, 8.129], [3.51, 5.226, 10.154], [10.207, 0.818, 5.721], [3.209, 9.513, 6.592], [3.893, 4.408, 12.675], [0.594, 8.884, 11.428], [0.73, 9.529, 12.858], [3.118, 1.851, 12.942], [8.983, 1.15, 9.604], [2.65, 5.409, 5.795], [6.499, 6.269, 8.764], [6.247, 1.66, 10.245], [4.184, 0.282, 6.217], [2.167, 3.931, 6.336], [0.984, 5.644, 9.827], [8.343, 9.506, 8.234], [10.048, 2.59, 7.669], [7.679, 6.739, 9.778], [5.658, 2.601, 12.602], [9.527, 10.202, 9.131], [7.992, 5.627, 10.906], [0.786, 3.398, 5.633], [3.625, 5.659, 11.687], [8.079, 8.792, 15.959], [9.926, 9.494, 10.487], [4.515, 8.429, 10.201], [0.686, 5.923, 11.396], [2.064, 4.099, 7.97], [3.334, 9.421, 9.77], [3.859, 3.21, 15.44], [1.741, 9.798, 5.997], [8.811, 4.254, 11.088], [8.673, 8.107, 7.439], [3.147, 9.31, 8.195], [0.02, 7.35, 11.594], [7.379, 9.166, 14.489], [6.425, 10.111, 13.592], [3.262, 2.797, 5.931], [2.335, 5.307, 9.041], [6.999, 7.89, 10.7], [7.31, 0.601, 12.575], [6.855, 1.921, 11.763], [1.367, 1.036, 15.069], [0.245, 10.005, 6.531], [4.356, 2.732, 24.654], [4.594, 4.789, 18.5], [3.917, 0.979, 16.843], [1.914, 2.731, 24.715], [7.549, 2.518, 18.496], [3.063, 4.48, 24.289], [9.563, 7.98, 22.701], [1.651, 9.453, 19.247], [0.475, 6.23, 23.191], [9.604, 9.735, 24.651], [5.239, 6.275, 20.954], [2.452, 4.627, 20.287], [5.414, 8.347, 18.828], [5.726, 9.704, 21.034], [3.228, 9.54, 14.833], [9.603, 2.735, 24.653], [7.162, 2.732, 24.708], [3.062, 0.98, 24.288], [6.843, 0.983, 22.89], [5.026, 6.83, 16.192], [8.309, 4.482, 24.282], [4.133, 2.882, 17.418], [1.914, 9.729, 24.714], [0.477, 2.732, 23.185], [9.566, 0.988, 22.697], [9.63, 0.893, 20.522], [3.375, 1.094, 14.871], [10.525, 4.202, 18.97], [3.325, 10.042, 20.251], [8.653, 0.615, 18.68], [3.062, 7.979, 24.291], [5.479, 2.841, 21.089], [1.614, 2.975, 19.463], [5.725, 6.233, 23.181], [6.839, 4.483, 22.891], [8.31, 7.981, 24.283], [9.511, 9.586, 15.954], [4.722, 1.009, 20.541], [4.315, 0.983, 22.703], [6.135, 3.154, 17.224], [7.163, 6.233, 24.706], [4.356, 9.735, 24.66], [9.514, 8.02, 20.55], [4.314, 7.986, 22.704], [4.382, 8.129, 20.513], [8.312, 0.983, 24.28], [1.591, 0.981, 22.899], [0.478, 9.73, 23.184], [10.242, 6.161, 20.963], [9.315, 4.319, 20.521], [1.892, 6.606, 16.065], [5.725, 2.732, 23.182], [10.671, 8.067, 18.933], [8.359, 2.464, 20.47], [7.783, 4.53, 19.189], [1.589, 4.483, 22.903], [1.916, 6.23, 24.721], [4.358, 6.233, 24.657], [8.386, 9.801, 20.812], [7.164, 9.733, 24.709], [7.916, 7.704, 19.42], [10.908, 9.658, 21.027], [9.56, 4.488, 22.698], [4.312, 4.486, 22.701], [9.604, 6.232, 24.662], [3.557, 2.296, 19.465], [1.591, 7.976, 22.902], [7.129, 9.64, 19.215], [5.724, 9.733, 23.185], [4.403, 4.486, 20.445], [6.069, 0.969, 19.054], [6.841, 7.983, 22.892], [7.071, 9.423, 17.102], [8.168, 7.214, 16.232], [2.147, 3.553, 17.608], [3.613, 5.529, 15.165], [2.728, 7.646, 19.552], [0.456, 1.505, 12.839], [4.601, 9.153, 16.654], [6.689, 6.286, 17.892], [5.428, 0.457, 14.506], [10.803, 2.735, 21.091], [1.14, 8.743, 15.177], [1.437, 6.057, 18.361], [10.402, 1.099, 16.874], [7.327, 3.393, 15.127], [0.809, 1.003, 19.152], [5.605, 9.136, 12.555], [1.905, 9.528, 17.324], [8.778, 2.659, 16.945]]}, "run_times": ["melt and quench of 2 cells with the learned potential PET-MAD, 64 runs (162 atoms): 4,202 to 8,250 s each on 4 vCPUs (AMD EPYC).", "r²SCAN relaxation, 127 runs (162 atoms): 141 to 1,299 s each on 16 vCPUs (AMD EPYC, Intel Xeon).", "HSE06 single point, 4 runs (162 atoms): 503 to 770 s each on 16 vCPUs (AMD EPYC, Intel Xeon)."]}